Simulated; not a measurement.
{"formula": "PaOCl", "space_group": "C2/m", "property": "relaxed structure and formation energy", "method": {"name": "r²SCAN+rVV10", "program": "dft", "known_error": "On compounds of Pa to Cm in our tests, with or without rVV10, it missed over 50 measured formation enthalpies by 0.07 to 0.08 eV per atom and 147 volumes by 2.2% on average. Its competing phases and elements may have used any of our builds. Put on one zero, their energies agreed within 0.13 meV per atom in nine of ten, but about one magnetic run in fifty ended in another state."}, "notes": ["A learned potential took the relaxation's first steps, and DFT finished it. No distortion of lower symmetry was looked for, except any that an order of spins or orbitals brings, so the crystal may be unstable against one.", "The values with spin–orbit coupling rest on a further run, with no atom moved and the spins started along c. All the others leave it out. With Pa to Cm we haven't tested the coupling's effect on the formation energy against measurement, and it can differ much between functionals and between programs.", "The hull is built from a list of measured and predicted phases of these elements, in the same method. Most of those were relaxed by a learned potential and then loosely by DFT, which in a few left the potential's cell as it was.", "In our tests the cohesive energies of Th to Cm missed by up to 1 eV per atom.", "The formation energy is relative to tetragonal Pa, O₂ molecules and Cl₂ molecules.", "Few compounds of Pa have been made, so a missing competing phase is likelier than usual.", "A partly filled 5f shell has several states in r²SCAN, and a calculation can end in one that is up to 0.1 eV per atom above the lowest, with another gap and another ranking of the magnetic orders.", "The moments on protactinium are the spins alone, without the orbital moment, which opposes the spin and is usually as large or larger. The real moments on protactinium, and their order, may be quite different, or they may vanish.", "Protactinium has no stable isotope, so this crystal is radioactive.", "r²SCAN+rVV10 can choose the wrong magnetic order, or give one to a crystal that really has none."], "caution": "Some of these results are doubtful; see the notes after them.", "structure": {"cell": {"a": 6.776, "b": 3.915, "c": 9.63, "beta": 104.22}, "sites": [["Pa", "4i", 0.1212, 0, 0.3549], ["O", "4i", 0.1995, 0, 0.6107], ["Cl", "4i", 0.3861, 0, 0.1535]], "relaxed_in": "r²SCAN+rVV10", "before_relaxation": {"source": "a calculated one from the Alexandria database", "space_group": "C2/m", "cell": {"a": 6.793, "b": 3.921, "c": 10.529, "beta": 92.99}, "sites": [["Pa", "4i", 0.156, 0, 0.3688], ["O", "4i", 0.1745, 0, 0.5962], ["Cl", "4i", 0.4748, 0, 0.1892]]}}, "values": {"formation_energy_eV_per_atom": -2.882, "energy_above_hull_meV_per_atom": 34, "cohesive_energy_eV_per_atom": 6.56, "band_gap_eV": 0.23, "gap_is_direct": false, "least_direct_gap_eV": 0.25, "density_g_per_cm3": 7.58, "volume_Å3_per_atom": 20.64, "magnetic_order": "antiferromagnetic", "kind_of_order_is_decided_in_this_method": true, "net_moment_μB_per_formula_unit": 0.0, "formation_energy_with_spin_orbit_eV_per_atom": -2.877, "band_gap_with_spin_orbit_eV": 0.21, "dimensions_of_bonding": 2, "is_polar": false, "nearest_neighbours_Å": {"Pa–O": 2.28, "Pa–Cl": 2.93}, "neighbours": {"Pa": "4 O (3 at 2.28 and 1 at 2.39 Å) and 3 Cl (2 at 2.93 and 1 at 2.95 Å)", "O": "4 Pa (3 at 2.28 and 1 at 2.39 Å)", "Cl": "3 Pa (2 at 2.93 and 1 at 2.95 Å)"}, "shortest_distances_of_other_pairs_Å": {"Pa–Pa": 3.51}, "lowest_mixture_of_other_formulas": [{"formula": "PaO2", "space_group": "Fm-3m", "share_of_atoms": 0.5, "formation_energy_eV_per_atom": -3.884, "structure_is_from": "the Materials Project"}, {"formula": "PaCl3", "space_group": "P6_3/m", "share_of_atoms": 0.444, "formation_energy_eV_per_atom": -2.192, "structure_is_by_analogy": true}, {"formula": "Pa", "share_of_atoms": 0.056}], "energy_above_that_mixture_meV_per_atom": 34}, "notes_on_the_results": {"notes": ["The crystal's relaxation moved far from the starting structure.", "Through its 4 O and 3 Cl, Pa shares edges with 9 Pa.", "The strongest bonds, judged by their lengths, form layers, and the shortest contact between those is Cl–Cl at 3.65 Å.", "Another structure of this formula, one from Alexandria in space group R-3m, lies 1 meV per atom above the crystal, which counts as a tie, and has nearly the same volume.", "In its magnetic order, a distortion shifts atoms by up to 0.04 Å, which is averaged out in the structure that is given. Before that averaging, half of Pa has 4 O (1 at 2.27, 2 at 2.32 and 1 at 2.42 Å) and half has 4 O (2 at 2.26, 1 at 2.29 and 1 at 2.36 Å).", "Its gap is called direct or indirect in the zone of the magnetic cell, which is 4 times as large as the crystal's primitive cell and folds its bands. r²SCAN puts the filled 5f levels of protactinium too high and the empty ones too low, so the real gap may be much wider than r²SCAN's, as it was by 1.5 to 2 eV in our tests of three dioxides.", "Spin–orbit coupling changes the gap by at most a third, and on average narrows the direct gaps by under a third of the least one, so the bands are taken not to be inverted by it."]}, "run_times": {"relaxation_and_ground_state": ["The learned potential PET-MAD, first guess at the structure, which DFT may not use (6 atoms): 13 s on 4 vCPUs (AMD EPYC).", "r²SCAN+rVV10 single point, 8 runs (6 atoms): from 7 s (180 k-points, light settings) to 21 s (180 k-points, spin-polarised, light settings) on 4 vCPUs (Intel Xeon), summing to 1.9 min.", "r²SCAN+rVV10 single point, 12 runs (spin-polarised): from 5 s (12 atoms, 96 k-points, light settings) to 2.0 min (12 atoms, 432 k-points) on 16 vCPUs, summing to 3.9 min.", "r²SCAN+rVV10 relaxation, 11 runs (spin-polarised): from 7 s (12 atoms, 168 k-points, 2 steps) to 74 s (24 atoms, 216 k-points, 2 steps) on 16 vCPUs, summing to 6.3 min.", "r²SCAN+rVV10 single point with band energies, 3 runs (24 atoms, spin-polarised): from 11 s (24 k-points, bands at 12 k-points) to 2.5 min (216 k-points, bands at 68 k-points) on 16 vCPUs, summing to 4.9 min.", "r²SCAN+rVV10+SOC single point with band energies, 2 runs (24 atoms, 24 k-points): 82 s (bands at 12 k-points) and 2.2 min (with a search for the band edges over many further k-points) on 16 vCPUs (Intel Xeon).", "Together these used 5.1 vCPU-hours."]}}